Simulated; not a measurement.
{"formula": "BaFe(SeO4)2", "space_group": "P-1", "property": "magnetic ground state among collinear orders", "method": {"name": "r²SCAN+U (U = 2.5 eV on Fe)", "program": "dft", "known_error": "On oxides and halides with a U in our tests, it told rightly whether a magnet has a net moment or is an antiferromagnet in 158 of 184, missed measured ordered moments by 0.3 μB on average, and gave an order to 10 of 11 that really have none. Its competing phases and elements may have used any of our builds. Put on one zero, their energies agreed within 0.13 meV per atom in nine of ten, but about one magnetic run in fifty ended in another state."}, "notes": ["The moments are spins alone, and a site's is that within a sphere whose radius is about 0.4 of its atom's shortest bond.", "The crystal's structure is within 0.1 Å of space group R-3.", "In our tests on oxides, the gap in r²SCAN with a U missed measured ones by 0.5 eV on average, and was about as often too wide as too narrow.", "With a U, an order of the d orbitals can distort a crystal far more than it really does."], "caution": "Some of these results are doubtful; see the notes after them.", "values": {"magnetic_order": "ferromagnetic", "kind_of_order_is_decided_in_this_method": false, "net_moment_μB_per_formula_unit": 4.0, "magnetisation_T": 0.28, "site_moments_μB": {"Fe": 3.51}, "list_of_orders": [{"order": "parallel spins", "energy_meV_per_magnetic_atom": 0}, {"order": "spins opposed in none of the Fe–Fe pairs at 5.04 Å, none at 5.06 Å and all at 8.10 Å", "energy_meV_per_magnetic_atom": 0.0}, {"order": "spins opposed in all of the Fe–Fe pairs at 5.04 Å, none at 5.06 Å and none at 8.10 Å", "energy_meV_per_magnetic_atom": 0.2}, {"order": "spins opposed in all of the Fe–Fe pairs at 5.04 Å, none at 5.06 Å and all at 8.10 Å", "energy_meV_per_magnetic_atom": 0.2}]}, "structure": {"cell": {"a": 5.038, "b": 5.061, "c": 8.101, "alpha": 108.05, "beta": 90.21, "gamma": 119.64}, "sites": [["Ba", "1a", 0, 0, 0], ["Fe", "1f", 0.5, 0, 0.5], ["Se", "2i", 0.2426, 0.4868, 0.729], ["O", "2i", 0.0949, 0.8609, 0.3303], ["O", "2i", 0.2263, 0.7608, 0.6674], ["O", "2i", 0.3161, 0.6322, 0.9476], ["O", "2i", 0.4676, 0.5615, 0.3317]], "relaxed_in": "r²SCAN+U (U = 2.5 eV on Fe)", "starting_structure": "a calculated one from the Alexandria database"}, "ground_state": {"method": "r²SCAN+U", "program": "dft", "energy_above_hull_meV_per_atom": 66}, "notes_on_the_results": {"notes": ["By their coarse meshes of k-points, the list's energies can be several meV off.", "The lowest orders that were compared lie within 1 meV per magnetic atom of each other, so in this method the crystal would order only below about 10 K, if at all, unless other pairs of spins couple more strongly.", "The crystal's relaxation began in space group R-3 with 12 atoms in the primitive cell, and didn't keep that symmetry.", "The magnetic order is undecided, since the lowest states are too close to rank with confidence. One of them has opposed spins and no net moment, and the values are for another.", "This is the lowest state found from nine collinear starts. The list's distances and energies, per Fe, are from rougher runs with fewer k-points, on the structure relaxed from parallel spins. With the full k-points, and relaxed only where that promised a gain, the best other state lies within 0.1 meV per Fe of it. The gap depends on the order: in r²SCAN+U and on the same k-points, another state, with opposed spins and no net moment, has a gap that is 0.07 eV wider. The list leaves out further states, from +0.8 up.", "The electrons with a U may settle in several states, and this is the lowest that a search found in this cell. The orbitals with a U have less symmetry than the starting structure, and the atoms were free to follow. A run that starts from free atoms' orbitals, with high parallel spins, ends instead in a metal. That lies 63 meV per atom above the lowest state that a search of the orbitals finds, with both on a starting guess that a learned potential had relaxed and DFT hadn't."]}}